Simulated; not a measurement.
{"formula": "Hg4Te3S", "space_group": "P-4m2", "property": "Seebeck coefficient against doping and temperature", "of": {"carriers": "holes"}, "method": {"name": "Boltzmann equation at a constant relaxation time, on r²SCAN's bands with spin–orbit coupling and without rVV10", "program": "The DFT code and BoltzTraP2 26.3.1", "known_error": "In our tests on six undoped semimetals at 300 K, it had the wrong sign in four, and missed the measured coefficients by 9 to 177 μV/K. In later tests with the DFT code on ScAs and WSi₂, whose bands overlap by over 1 eV, it had the right signs, and missed their small coefficients by up to 7 μV/K. In our tests on 18 doped crystals with gaps under 1 eV in r²SCAN, it missed 76 measured coefficients by 24 μV/K in the median, and nine in ten by under 100. Our checks add no k-points between the lines that a note describes, so a value can occasionally be off by several times what they show, above all where many bands cross near an edge, as in a supercell."}, "notes": ["The undoped values hang on the gap, and the coefficient above all on the assumption that electrons and holes have the same relaxation time.", "Each mass is that of one parabolic band with as many holes and the same conductivity or Seebeck coefficient. Those are of the holes alone, and count the undoped crystal's own among them.", "The values without an axis are for grains of all orientations side by side.", "While one sign of carrier conducts, the coefficient depends on how the relaxation time changes with energy, and not on its length. The second set of values has scattering in proportion to the density of states, which in doped crystals missed measurements by more, nearly always falling short, and sometimes had the wrong sign.", "Doping only moves the Fermi level in the static crystal's bands, which is crude at 10²¹ per cm³. Phonon drag and polarons are left out, and whether the crystal can be so doped or so heated isn't calculated."], "caution": "Some of these results are doubtful; see the notes after them.", "structure": {"cell": {"a": 4.521, "c": 12.639}, "sites": [["Hg", "2g", 0, 0.5, 0.1328], ["Hg", "2g", 0, 0.5, 0.6036], ["Te", "1a", 0, 0, 0], ["Te", "2f", 0.5, 0.5, 0.2648], ["S", "1d", 0, 0, 0.5]], "relaxed_in": "r²SCAN+rVV10", "starting_structure": "a calculated one, made by putting other elements into a structure from the Materials Project or the Crystallography Open Database and relaxing it with the learned potential PET-OMat"}, "values": {"net_doping_per_cm3": [1e+18, 1e+19, 1e+20, 1e+21], "seebeck_coefficient_microvolt_per_K": {"300 K": [-26, 142, 95, 25], "600 K": [-52, 10, 146, 58], "900 K": [-56, -30, 139, 90]}, "seebeck_coefficient_with_scattering_by_density_of_states_microvolt_per_K": {"300 K": [-139, -78, 35, 11], "600 K": [-111, -125, -37, 17], "900 K": [-94, -102, -105, 26]}, "seebeck_coefficient_by_axis_microvolt_per_K": {"a": {"300 K": [-49, 148, 109, 26], "600 K": [-46, 20, 166, 57], "900 K": [-39, -9, 163, 88]}, "c": {"300 K": [19, 133, 59, 2], "600 K": [-68, -16, 83, 74], "900 K": [-97, -82, 49, 112]}}, "conductivity_over_relaxation_time_1e18_per_ohm_m_s": {"300 K": [0.56, 0.76, 4.3, 27], "600 K": [1.8, 1.7, 4.0, 27], "900 K": [3.4, 3.2, 4.3, 27]}, "conductivity_over_relaxation_time_by_axis_1e18_per_ohm_m_s": {"a": {"300 K": [0.56, 0.68, 4.7, 39], "600 K": [1.9, 1.7, 4.6, 38], "900 K": [3.6, 3.4, 5.1, 37]}, "c": {"300 K": [0.56, 0.92, 3.7, 3.0], "600 K": [1.6, 1.5, 2.9, 4.8], "900 K": [3.0, 2.7, 2.7, 6.4]}}, "undoped_seebeck_coefficient_microvolt_per_K": {"300 K": -56, "600 K": -58, "900 K": -59}, "undoped_seebeck_coefficient_with_scattering_by_density_of_states_microvolt_per_K": {"300 K": -136, "600 K": -109, "900 K": -93}, "undoped_seebeck_coefficient_by_axis_microvolt_per_K": {"a": {"300 K": -75, "600 K": -52, "900 K": -42}, "c": {"300 K": -14, "600 K": -73, "900 K": -98}}, "undoped_conductivity_over_relaxation_time_1e18_per_ohm_m_s": {"300 K": 0.59, "600 K": 1.8, "900 K": 3.4}, "undoped_conductivity_over_relaxation_time_by_axis_1e18_per_ohm_m_s": {"a": {"300 K": 0.61, "600 K": 1.9, "900 K": 3.6}, "c": {"300 K": 0.56, "600 K": 1.7, "900 K": 3.0}}, "undoped_carriers_of_each_sign_per_cm3": {"300 K": 2.3e+18, "600 K": 8.6e+18, "900 K": 1.8e+19}, "fermi_level_below_the_valence_band_top_eV": {"300 K": [-0.03, 0.01, 0.11, 0.4], "600 K": [-0.07, -0.04, 0.08, 0.39], "900 K": [-0.11, -0.09, 0.04, 0.37]}, "conductivity_mass_in_electron_masses": {"300 K": [0.42, 0.46, 0.65, 1.1], "600 K": [0.62, 0.63, 0.73, 1.0], "900 K": [0.75, 0.75, 0.81, 1.1]}, "seebeck_mass_in_electron_masses": {"300 K": [0.5, 0.54, 0.73, 0.83], "600 K": [0.68, 0.68, 0.75, 0.98], "900 K": [0.76, 0.77, 0.8, 1.1]}, "highest_power_factor_over_relaxation_time_1e10_W_per_m_K2_s": {"300 K": 4.0, "600 K": 9.9, "900 K": 22}, "doping_at_that_power_factor_per_cm3": {"300 K": 8e+19, "600 K": 2e+20, "900 K": 1e+21}, "seebeck_coefficient_at_that_power_factor_microvolt_per_K": {"300 K": 105, "600 K": 116, "900 K": 90}, "with_a_coefficient_of_at_least_100_microvolt_per_K": {"highest_power_factor_over_relaxation_time_1e10_W_per_m_K2_s": {"900 K": 20}, "doping_at_that_power_factor_per_cm3": {"900 K": 7e+20}, "seebeck_coefficient_at_that_power_factor_microvolt_per_K": {"900 K": 101}}, "gap_of_these_bands_eV": 0.02}, "ground_state": {"method": "r²SCAN+rVV10", "program": "dft", "energy_above_hull_meV_per_atom": 30, "magnetic_order": "none"}, "notes_on_the_results": {"notes": ["The undoped crystal's own electrons and holes change the coefficient by 10 μV/K or more up to 10¹⁹ per cm³ at 300 K, up to 10²⁰ at 600 K and up to 10²⁰ at 900 K, and the second set's often at heavier doping and lower temperature too. Those values, of which some even have their sign reversed, hang on the gap, and on giving electrons and holes the same relaxation time. r²SCAN usually makes a gap too narrow.", "The bands have a gap of 0.02 eV, against a gap or overlap of under 0.05 eV without spin–orbit coupling. A narrow gap or an overlap can change much with the method, and these results with it.", "The sums count the calculated bands' states within 1.2 eV of the band edges, with BoltzTraP2's limit on the Fermi function's argument (fd._FD_XMAX) set to 60. For the second set, our script finds the mean squared velocity at each energy in bins of 0.005 meV, on up to eight randomly shifted k-meshes.", "BoltzTraP2 interpolated the bands from 380 k-points that symmetry leaves distinct, and misses further points near the edges by about 1 meV. The crystal's lattice planes lie up to 12.6 Å apart, so each k-point near a band edge was put on a line of 16 across the zone, at right angles to those planes. As a check, the sums were repeated with lines of half as many, and with a Fourier series that is smoother from one line to the next, and on a coarser mesh of the interpolated bands, each time with other random shifts. That changes the given tables of Seebeck coefficients and conductivities by 3% or less, with a coefficient's size taken as at least 86 μV/K and at most 500.", "If the real crystal has a gap, even HSE06 may leave it too narrow or closed, since the structure was relaxed without one, which can move the bonds that set it.", "The highest power factor is sought among the dopings of 10¹⁷ to 10²¹ per cm³ that give the coefficient the carriers' own sign, and leave the Fermi level within 0.5 eV of the gap. At 900 K it is still rising at one of those limits. At 900 K its coefficient is under 100 μV/K in size, so the carriers' own conduction of heat would leave a poor thermoelectric.", "The remaining notes are on the crystal's structure and ground state.", "The ground state's bands, in r²SCAN+rVV10, touch or overlap only slightly, and that functional can close a real gap."]}, "run_times": {"this_property": ["r²SCAN single point, 2 runs (8 atoms): 13 s (32 k-points) and 26 s (384 k-points) on 4 vCPUs (AMD EPYC).", "r²SCAN single point with band energies, 2 runs (8 atoms, 196 k-points): 13 s (bands at 111 k-points) and 18 s (bands at 288 k-points) on 16 vCPUs (AMD EPYC).", "r²SCAN single point with band energies (8 atoms, 196 k-points, bands at 3 k-points): 30 s on 4 vCPUs (AMD EPYC).", "r²SCAN+SOC single point with band energies, 5 runs (8 atoms, 196 k-points): from 28 s (bands at 25 k-points) to 3.4 min (bands at 235 k-points) on 16 vCPUs, summing to 6.0 min.", "BoltzTraP2, band interpolation and Boltzmann transport, 4 runs (8 atoms, 12 bands): from 24 s (244 irreducible k-points) to 33 s (380 irreducible k-points) on 4 vCPUs (AMD EPYC), summing to 1.8 min.", "Together these used 1.9 vCPU-hours."]}}